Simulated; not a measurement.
{"formula": "RbHgScCl6", "space_group": "P-31c", "property": "Bader charges", "method": {"name": "r²SCAN+rVV10, with Bader's analysis of the density", "program": "our DFT code", "known_error": "In our tests on over 100 crystals, our DFT code's and VASP's mean charges of an element differed by 0.01 e in the median, and by about 0.3 e at most, in perchlorates, where our DFT code's match a calculation with all the electrons."}, "notes": ["A Bader charge is not an oxidation state: in a salt it's usually smaller, and in an alloy it also counts how the atoms share the space.", "Our own script averages the atoms' charges, and gives any maximum of the density on a bond between two like atoms of a non-metal or metalloid to those atoms.", "The values leave out spin–orbit coupling.", "The remaining notes are on the crystal's structure and ground state.", "The gap of a halide in r²SCAN+rVV10 is typically 25 to 35% too narrow, by our tests."], "values": {"mean_charges_e": {"Rb": 0.89, "Hg": 0.98, "Sc": 2.03, "Cl": -0.65}, "mean_basin_volumes_Å3": {"Rb": 29.0, "Hg": 19.8, "Sc": 9.7, "Cl": 33.4}}, "structure": {"cell": {"a": 6.748, "c": 13.931}, "sites": [["Rb", "2b", 0, 0, 0], ["Hg", "2c", "1/3", "2/3", 0.25], ["Sc", "2d", "2/3", "1/3", 0.25], ["Cl", "12i", 0.0198, 0.3849, 0.6441]], "relaxed_in": "r²SCAN+rVV10", "starting_structure": "a calculated one from the Alexandria database"}, "ground_state": {"method": "r²SCAN+rVV10", "program": "our DFT code", "energy_above_hull_meV_per_atom": 43, "magnetic_order": "none"}, "notes_on_the_results": {"notes": ["The basins leave out 6% of the cell, where the density is under 0.001 electrons per bohr³."]}, "run_times": {"this_property": ["Our DFT code, r²SCAN+rVV10 single point with Bader charges (18 atoms, 75 k-points): 50 s on 4 vCPUs (Intel Xeon)."]}}